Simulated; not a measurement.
{"material": "amorphous SiO₂/largely crystalline HfO₂ with an oxide layer of 50% Ce and 50% Ge", "family": "dipole layers between amorphous silica and largely crystalline hafnia", "design": {"dopant": "Ge", "codopant": "Ce", "share": 50}, "added_cations_1e14_per_cm2": {"Ce": 3.63, "Ge": 3.63}, "method": "Learned potentials made this structure. NEP89 quenched the two films, and PET-MAD relaxed them, and then, with every mass set to 25 u, melted the middle of the stack at 5000 K, held it at 3200 K for 4.5 ps, cooled it to 1400 K in 9 ps and then to 100 K, and relaxed it. r²SCAN at 500 eV (PAW, Γ point, dipole correction) then relaxed it for up to 12 steps, towards 0.12 eV/Å. Atoms tagged 0 stayed where the potentials put them, and those tagged 2 moved as one body. The undoped stacks' and crystalline oxides' values were calculated beforehand in the DFT code, with the same PAW files. A threshold shift is the vacuum step of a blank, which is the same stack with a layer of HfO₂, less this stack's.", "check_against_measurements": "This method missed its check: for six elements, differences between mean shifts were 0.32 V off, where 0.25 was allowed and predicting no change gives 0.44. That supports a large change's direction, and not its size. The other quantities are unchecked. No measured shift was compared for Ce. No measured shift was compared for Ge.", "limits": "There is no silicon channel, gate metal or fixed charge, and the layer was put at the interface by hand. The potentials have no explicit long-range electrostatics. PET-MAD's energies favour large dipoles more than r²SCAN's do, so it probably exaggerates differences between layers. The slab's free faces can set its gap. The melt's height is fixed by an assumed volume for each oxide, which the added thickness mostly repeats.", "note": "This is one small glass. Its step scatters from glass to glass by 0.6 to 1.2 V, depending on the layer, so only the mean of many is a prediction. A state's shares are as the DFT code divides it among the atoms, and another division would give other shares.", "zero_of_the_shifts": "The blank only adds HfO₂ to HfO₂, which should shift nothing, yet its vacuum step lies 0.26 ± 0.05 V from that of the stack with no layer, for an unknown cause. So the zero of these shifts is unsure by about that much, and those from the blank were mostly more negative than the measured ones.", "threshold_shift_of_all_cells_V": {"mean": -0.392, "standard_error": 0.061, "cells": 122, "mean_from_the_stack_with_no_layer": -0.126}, "r2SCAN": {"vacuum_step_hafnia_less_silica_eV": -1.727, "slab_gap_eV": 0.972, "highest_filled_state_shares": {"O": 0.89, "Si": 0.01, "Hf": 0.02, "Ge": 0.01, "Ce": 0.08}, "lowest_empty_state_shares": {"O": 0.05, "Si": 0.0, "Hf": 0.0, "Ge": 0.0, "Ce": 0.95}, "threshold_shift_V": 0.037, "largest_force_left_eV_per_angstrom": 0.2, "dopants": {"Ce": {"effective_coordination_number": 4.8, "oxygen_bond_angstrom": 2.217, "share_of_its_oxygens_on_Si": 0.33, "share_of_its_oxygens_on_Hf": 0.39}, "Ge": {"effective_coordination_number": 4.14, "oxygen_bond_angstrom": 1.777, "share_of_its_oxygens_on_Si": 0.2, "share_of_its_oxygens_on_Hf": 0.4}}, "Si_O_Si_bridges": 43, "oxygens_on_one_Si": 10, "O_O_bonds": 0}, "structure_from_the_learned_potentials": {"cell_angstrom": [10.5, 10.5, 29.0], "elements": "O O O O O O O O O Si O O Si Si O Si Si Si O O O O O O O Si O O O O O Si O O O O O O O O O O Si Si Si O Si O O O Si O O O Si Si O O Si Si Si O Si O Si Si O O Si O Si Si O Hf O O O O O O O Hf Hf O O O Hf Hf O Hf O O O Hf Hf O Hf O O O Hf O O O O O O Hf O O O O Hf O O Hf O Hf Hf O O O O Hf O Hf O O O O O Hf O Hf Hf O Hf Hf O Hf O Hf O O O Ge O Ce Ge O O Ge O Ce O O O O Ce O Ge O O O O O Ce O", "tags": "100100010010101110101101110110001101111000110010000000101110111110110000222121121221112121122211111112121211212221111122122112111222221221222122111111111111111111111111", "positions_angstrom": [[1.764, 5.88, 9.853], [7.977, 2.748, 6.736], [0.426, 9.484, 7.318], [6.837, 0.494, 18.284], [2.584, 2.646, 5.609], [4.185, 0.449, 6.07], [9.515, 9.741, 5.132], [0.06, 7.554, 11.195], [2.039, 4.202, 7.635], [7.746, 1.691, 7.932], [0.615, 2.577, 11.977], [6.371, 1.012, 7.475], [2.691, 0.526, 9.168], [0.568, 9.525, 5.692], [5.36, 0.832, 13.587], [5.388, 5.396, 9.512], [2.563, 7.979, 13.547], [9.56, 9.828, 8.106], [2.948, 9.388, 9.292], [1.297, 8.131, 5.195], [8.714, 6.375, 9.809], [4.295, 0.812, 9.511], [8.597, 4.931, 5.495], [9.523, 9.142, 9.559], [7.589, 2.172, 9.446], [1.124, 6.327, 11.305], [0.085, 3.268, 6.107], [7.932, 0.8, 11.766], [5.43, 9.142, 10.679], [8.351, 9.051, 7.351], [9.152, 0.88, 7.936], [5.559, 10.349, 6.728], [6.305, 7.439, 18.487], [9.676, 5.789, 16.105], [2.138, 6.81, 7.37], [3.255, 2.874, 11.273], [4.657, 3.533, 13.393], [8.635, 3.389, 11.49], [2.248, 6.814, 12.415], [9.245, 4.48, 8.079], [2.243, 1.184, 7.761], [7.773, 6.522, 7.446], [9.162, 7.818, 10.437], [3.441, 8.077, 16.439], [9.147, 3.828, 6.57], [1.614, 5.299, 5.312], [4.716, 3.38, 11.754], [8.038, 7.598, 5.109], [1.598, 0.23, 5.359], [6.657, 4.666, 8.706], [1.607, 3.85, 6.117], [4.051, 5.562, 8.628], [10.165, 6.702, 6.475], [6.602, 9.758, 5.588], [7.589, 2.199, 11.056], [1.216, 6.734, 6.035], [5.834, 7.156, 12.588], [1.322, 0.518, 18.262], [4.584, 9.678, 9.414], [2.69, 1.112, 6.192], [6.252, 7.813, 11.175], [1.669, 1.05, 10.274], [10.027, 3.717, 12.281], [2.415, 0.981, 12.867], [2.001, 1.895, 11.615], [8.066, 5.465, 8.626], [4.965, 4.748, 10.931], [4.465, 5.024, 16.037], [8.619, 6.443, 6.073], [5.19, 9.317, 7.96], [2.451, 5.576, 8.383], [8.099, 9.102, 5.739], [5.537, 3.936, 22.074], [4.068, 7.437, 23.461], [2.772, 2.19, 23.836], [4.192, 5.663, 19.718], [5.214, 9.186, 23.886], [10.06, 9.635, 16.6], [9.36, 9.297, 19.585], [8.067, 3.938, 21.884], [7.724, 7.888, 14.875], [6.654, 5.686, 22.364], [1.403, 2.19, 22.361], [2.092, 2.783, 16.212], [6.897, 5.96, 16.464], [1.742, 5.656, 20.359], [1.404, 9.188, 22.359], [10.435, 5.675, 18.079], [10.465, 2.186, 23.888], [2.866, 0.455, 19.721], [6.613, 3.902, 18.284], [2.773, 9.191, 23.834], [2.771, 5.692, 23.835], [4.067, 0.436, 23.464], [8.121, 3.97, 19.686], [9.309, 3.902, 17.938], [2.868, 3.986, 19.812], [1.273, 8.75, 14.064], [4.064, 3.663, 18.087], [6.926, 5.642, 20.224], [5.507, 9.376, 18.361], [2.817, 7.438, 21.876], [1.645, 9.209, 20.167], [5.212, 5.686, 23.886], [9.419, 1.98, 19.493], [8.022, 5.689, 23.84], [6.918, 2.214, 20.239], [5.5, 2.149, 18.672], [0.287, 3.939, 22.074], [6.871, 9.212, 20.228], [0.288, 7.439, 22.073], [10.466, 9.188, 23.886], [9.318, 7.438, 23.466], [8.963, 7.463, 17.838], [9.34, 5.729, 19.739], [5.361, 5.629, 18.01], [1.129, 7.229, 18.512], [0.434, 9.111, 18.277], [4.066, 3.936, 23.464], [8.068, 0.438, 21.882], [2.107, 8.886, 16.835], [8.024, 2.19, 23.841], [8.069, 7.437, 21.882], [0.43, 2.392, 18.144], [1.36, 4.212, 18.336], [6.655, 2.188, 22.366], [1.649, 2.238, 20.124], [4.879, 8.844, 16.521], [4.254, 0.578, 18.226], [2.817, 0.438, 21.878], [5.539, 0.438, 22.074], [9.32, 0.437, 23.465], [0.289, 0.438, 22.07], [1.402, 5.69, 22.36], [2.843, 7.303, 19.699], [5.214, 2.187, 23.891], [6.655, 9.188, 22.364], [8.198, 0.414, 19.809], [5.541, 7.437, 22.073], [9.317, 3.937, 23.468], [8.023, 9.19, 23.839], [7.948, 7.417, 19.718], [2.815, 3.938, 21.88], [10.464, 5.688, 23.889], [3.109, 0.163, 15.236], [5.859, 2.493, 14.39], [3.374, 7.358, 14.909], [5.765, 6.062, 14.457], [3.644, 3.435, 16.334], [9.632, 0.014, 13.913], [10.083, 1.966, 16.363], [8.356, 6.997, 16.217], [7.441, 1.709, 14.732], [0.969, 0.021, 15.35], [3.686, 9.025, 12.937], [6.017, 6.832, 9.91], [5.047, 2.384, 15.984], [3.656, 6.962, 17.661], [7.813, 10.183, 13.582], [6.055, 2.53, 11.489], [3.753, 0.132, 13.65], [0.236, 5.093, 11.837], [6.82, 4.152, 14.451], [7.851, 8.243, 11.358], [4.176, 2.219, 20.145], [9.735, 3.754, 13.862], [8.742, 3.46, 15.633], [4.069, 9.028, 19.684]]}, "structure_after_r2SCAN": {"cell_angstrom": [10.5, 10.5, 29.0], "elements": "O O O O O O O O O Si O O Si Si O Si Si Si O O O O O O O Si O O O O O Si O O O O O O O O O O Si Si Si O Si O O O Si O O O Si Si O O Si Si Si O Si O Si Si O O Si O Si Si O Hf O O O O O O O Hf Hf O O O Hf Hf O Hf O O O Hf Hf O Hf O O O Hf O O O O O O Hf O O O O Hf O O Hf O Hf Hf O O O O Hf O Hf O O O O O Hf O Hf Hf O Hf Hf O Hf O Hf O O O Ge O Ce Ge O O Ge O Ce O O O O Ce O Ge O O O O O Ce O", "tags": "100100010010101110101101110110001101111000110010000000101110111110110000222121121221112121122211111112121211212221111122122112111222221221222122111111111111111111111111", "positions_angstrom": [[1.721, 5.871, 9.81], [7.977, 2.748, 6.736], [0.426, 9.484, 7.318], [6.215, 0.496, 17.924], [2.584, 2.646, 5.609], [4.185, 0.449, 6.07], [9.515, 9.741, 5.132], [0.01, 7.605, 11.136], [2.039, 4.202, 7.635], [7.746, 1.691, 7.932], [0.578, 2.659, 11.806], [6.371, 1.012, 7.475], [2.65, 0.477, 9.149], [0.568, 9.525, 5.692], [5.236, 0.808, 13.438], [5.389, 5.399, 9.502], [2.258, 8.087, 13.344], [9.56, 9.828, 8.106], [2.933, 9.345, 9.256], [1.297, 8.131, 5.195], [8.697, 6.382, 9.797], [4.242, 0.792, 9.51], [8.597, 4.931, 5.495], [9.451, 9.177, 9.564], [7.566, 2.111, 9.461], [1.006, 6.329, 11.204], [0.085, 3.268, 6.107], [7.862, 0.744, 11.85], [5.405, 9.161, 10.667], [8.351, 9.051, 7.351], [9.152, 0.88, 7.936], [5.559, 10.349, 6.728], [5.79, 7.453, 18.157], [9.238, 5.715, 15.97], [2.138, 6.81, 7.37], [3.193, 2.861, 11.072], [4.462, 3.488, 13.274], [8.523, 3.348, 11.482], [2.1, 6.803, 12.323], [9.245, 4.48, 8.079], [2.243, 1.184, 7.761], [7.773, 6.522, 7.446], [9.097, 7.84, 10.413], [2.971, 8.108, 16.2], [9.147, 3.828, 6.57], [1.614, 5.299, 5.312], [4.636, 3.32, 11.638], [8.038, 7.598, 5.109], [1.598, 0.23, 5.359], [6.657, 4.666, 8.706], [1.607, 3.85, 6.117], [4.051, 5.562, 8.628], [10.165, 6.702, 6.475], [6.602, 9.758, 5.588], [7.527, 2.104, 11.073], [1.216, 6.734, 6.035], [5.707, 7.162, 12.54], [0.689, 0.51, 17.986], [4.559, 9.671, 9.399], [2.69, 1.112, 6.192], [6.212, 7.835, 11.158], [1.591, 0.957, 10.239], [9.947, 3.732, 12.167], [2.367, 1.075, 12.793], [1.932, 1.91, 11.498], [8.066, 5.465, 8.626], [4.97, 4.742, 10.934], [3.991, 5.021, 15.69], [8.619, 6.443, 6.073], [5.19, 9.317, 7.96], [2.451, 5.576, 8.383], [8.099, 9.102, 5.739], [4.804, 3.92, 21.724], [3.334, 7.42, 23.111], [2.038, 2.173, 23.486], [3.5, 5.619, 19.439], [4.481, 9.17, 23.537], [9.618, 9.748, 16.034], [8.718, 9.382, 19.157], [7.334, 3.921, 21.534], [7.816, 8.101, 14.606], [5.92, 5.67, 22.014], [0.67, 2.173, 22.011], [1.819, 2.719, 15.378], [6.401, 6.143, 15.966], [0.946, 5.629, 19.912], [0.671, 9.172, 22.009], [9.94, 5.61, 17.996], [9.732, 2.17, 23.538], [2.224, 0.371, 19.393], [5.972, 3.936, 17.94], [2.039, 9.175, 23.484], [2.038, 5.676, 23.485], [3.334, 0.42, 23.114], [7.408, 3.96, 19.386], [8.709, 3.863, 17.782], [2.254, 3.938, 19.447], [1.024, 8.996, 13.757], [3.405, 3.638, 17.69], [6.182, 5.656, 19.824], [4.907, 9.387, 18.095], [2.084, 7.422, 21.526], [0.964, 9.143, 19.813], [4.479, 5.669, 23.536], [8.674, 2.016, 19.434], [7.288, 5.673, 23.49], [6.168, 2.212, 19.88], [4.845, 2.139, 18.251], [-0.446, 3.922, 21.724], [6.215, 9.217, 19.9], [-0.445, 7.422, 21.724], [9.732, 9.172, 23.537], [8.585, 7.421, 23.116], [8.468, 7.515, 17.544], [8.642, 5.753, 19.503], [4.821, 5.688, 17.881], [0.547, 7.253, 18.046], [-0.231, 9.108, 17.748], [3.333, 3.919, 23.114], [7.334, 0.422, 21.532], [1.691, 8.991, 16.648], [7.29, 2.173, 23.491], [7.336, 7.42, 21.532], [-0.302, 2.331, 18.174], [0.78, 4.043, 17.958], [5.921, 2.172, 22.016], [0.955, 2.21, 19.864], [4.442, 8.793, 16.289], [3.623, 0.526, 17.92], [2.084, 0.422, 21.528], [4.806, 0.422, 21.724], [8.587, 0.42, 23.115], [-0.445, 0.422, 21.72], [0.669, 5.673, 22.01], [2.145, 7.337, 19.348], [4.481, 2.17, 23.541], [5.922, 9.171, 22.014], [7.495, 0.401, 19.493], [4.808, 7.42, 21.723], [8.584, 3.921, 23.118], [7.29, 9.174, 23.489], [7.388, 7.453, 19.379], [2.081, 3.922, 21.53], [9.731, 5.672, 23.539], [3.052, 0.082, 15.084], [5.689, 2.338, 14.318], [2.911, 7.385, 14.718], [5.252, 5.762, 14.089], [3.246, 3.412, 15.9], [9.856, 0.784, 13.74], [9.778, 1.981, 16.267], [7.98, 6.991, 15.894], [7.24, 1.582, 14.841], [0.946, 0.371, 15.168], [3.494, 9.011, 12.737], [5.989, 6.842, 9.902], [4.735, 2.377, 15.858], [3.128, 6.961, 17.408], [8.212, 10.235, 13.792], [5.974, 2.463, 11.442], [3.654, 0.083, 13.482], [0.054, 5.13, 11.666], [6.606, 3.968, 14.29], [7.802, 8.214, 11.352], [3.468, 2.217, 19.74], [9.726, 3.851, 13.75], [8.556, 3.438, 15.381], [3.424, 9.008, 19.402]]}, "run_times": ["melt and quench of 2 cells with the learned potential PET-MAD, 64 runs (168 atoms): 2,917 to 5,629 s each on 4 vCPUs (AMD EPYC, Intel Xeon).", "r²SCAN relaxation, 128 runs (168 atoms): 474 to 12,619 s each on 16 vCPUs (AMD EPYC, Intel Xeon).", "HSE06 single point, 4 runs (168 atoms): 518 to 1,249 s each on 16 vCPUs (AMD EPYC, Intel Xeon)."]}